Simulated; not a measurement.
{"material": "amorphous SiO₂/largely crystalline HfO₂ with an oxide layer of 75% Nb and 25% Lu", "family": "dipole layers between amorphous silica and largely crystalline hafnia", "design": {"dopant": "Lu", "codopant": "Nb", "share": 75}, "added_cations_1e14_per_cm2": {"Lu": 1.81, "Nb": 5.44}, "method": "Learned potentials made this structure. NEP89 quenched the two films, and PET-MAD relaxed them, and then, with every mass set to 25 u, melted the middle of the stack at 5000 K, held it at 3200 K for 4.5 ps, cooled it to 1400 K in 9 ps and then to 100 K, and relaxed it. r²SCAN at 500 eV (PAW, Γ point, dipole correction) then relaxed it for up to 12 steps, towards 0.12 eV/Å. Atoms tagged 0 stayed where the potentials put them, and those tagged 2 moved as one body. The undoped stacks' and crystalline oxides' values were calculated beforehand in the DFT code, with the same PAW files. A threshold shift is the vacuum step of a blank, which is the same stack with a layer of HfO₂, less this stack's.", "check_against_measurements": "This method missed its check: for six elements, differences between mean shifts were 0.32 V off, where 0.25 was allowed and predicting no change gives 0.44. That supports a large change's direction, and not its size. The other quantities are unchecked. No measured shift was compared for Lu. No measured shift was compared for Nb.", "limits": "There is no silicon channel, gate metal or fixed charge, and the layer was put at the interface by hand. The potentials have no explicit long-range electrostatics. PET-MAD's energies favour large dipoles more than r²SCAN's do, so it probably exaggerates differences between layers. The slab's free faces can set its gap. The melt's height is fixed by an assumed volume for each oxide, which the added thickness mostly repeats.", "note": "This is one small glass. Its step scatters from glass to glass by 0.6 to 1.2 V, depending on the layer, so only the mean of many is a prediction. A state's shares are as the DFT code divides it among the atoms, and another division would give other shares.", "zero_of_the_shifts": "The blank only adds HfO₂ to HfO₂, which should shift nothing, yet its vacuum step lies 0.26 ± 0.05 V from that of the stack with no layer, for an unknown cause. So the zero of these shifts is unsure by about that much, and those from the blank were mostly more negative than the measured ones. This layer's mean shift is negative from the blank and positive from the stack with no layer, so the calculation doesn't show which way it moves a threshold.", "threshold_shift_of_all_cells_V": {"mean": -0.07, "standard_error": 0.066, "cells": 128, "mean_from_the_stack_with_no_layer": 0.194}, "r2SCAN": {"vacuum_step_hafnia_less_silica_eV": -1.544, "slab_gap_eV": 3.623, "highest_filled_state_shares": {"O": 0.94, "Si": 0.01, "Hf": 0.03, "Nb": 0.02, "Lu": 0.01}, "lowest_empty_state_shares": {"O": 0.31, "Si": 0.0, "Hf": 0.05, "Nb": 0.64, "Lu": 0.0}, "threshold_shift_V": 0.537, "largest_force_left_eV_per_angstrom": 0.115, "dopants": {"Lu": {"effective_coordination_number": 5.19, "oxygen_bond_angstrom": 2.21, "share_of_its_oxygens_on_Si": 0.25, "share_of_its_oxygens_on_Hf": 0.58}, "Nb": {"effective_coordination_number": 4.68, "oxygen_bond_angstrom": 1.925, "share_of_its_oxygens_on_Si": 0.3, "share_of_its_oxygens_on_Hf": 0.52}}, "Si_O_Si_bridges": 42, "oxygens_on_one_Si": 12, "O_O_bonds": 0}, "structure_from_the_learned_potentials": {"cell_angstrom": [10.5, 10.5, 30.0], "elements": "O Si O Si O O O O O O Si O Si O O O O Si O Si O O O Si O O Si O O O O Si Si Si O O Si O Si O O O O O O O Si Si Si O Si O Si Si O Si O O O O Si O Si Si O O O O O O Si O O Hf O O Hf Hf Hf Hf O Hf O O Hf O Hf Hf Hf Hf O Hf O O O Hf O O Hf Hf O O O O O O O O O O O Hf Hf O O O O O Hf O Hf Hf O Hf Hf O O O Hf O O O O O O O Hf O O O O O O O O Nb Nb O Lu O O Nb O O O O O O O O Nb O Nb Nb O Lu O O O O", "tags": "01110011101001001010010001100110000011100011000111010000011110111111101121121222211212222111122112211222212212121121222121121112222112111112121111111111111111111111111111", "positions_angstrom": [[3.092, 1.121, 7.791], [7.628, 4.711, 14.937], [5.346, 5.965, 9.941], [6.395, 8.85, 11.294], [2.183, 6.984, 6.0], [3.866, 6.94, 8.041], [1.963, 2.04, 9.955], [10.376, 8.238, 10.099], [3.084, 8.451, 13.688], [9.058, 6.115, 8.709], [3.616, 8.171, 12.202], [5.565, 9.463, 7.633], [1.804, 0.98, 8.757], [5.899, 4.72, 12.187], [3.583, 2.873, 5.977], [0.832, 9.074, 6.639], [10.209, 3.063, 10.113], [8.568, 6.41, 7.199], [4.812, 9.106, 11.573], [7.041, 9.083, 8.195], [3.903, 4.361, 8.274], [0.314, 6.597, 15.32], [1.005, 6.893, 8.312], [4.42, 4.039, 6.76], [9.868, 6.897, 6.31], [6.73, 7.313, 11.751], [2.649, 2.744, 17.267], [9.535, 0.22, 5.631], [8.294, 2.97, 8.26], [0.724, 1.923, 12.413], [2.079, 8.155, 16.409], [8.001, 0.454, 6.163], [0.483, 0.132, 6.365], [3.167, 1.306, 6.186], [6.786, 10.088, 5.425], [8.024, 4.979, 6.576], [1.215, 9.066, 10.55], [8.118, 4.228, 13.455], [7.175, 3.748, 12.224], [7.524, 7.674, 7.441], [7.779, 2.079, 5.985], [0.487, 0.898, 7.812], [6.923, 8.961, 9.774], [2.453, 8.169, 11.061], [7.997, 10.326, 7.692], [5.934, 3.531, 6.967], [3.774, 6.914, 6.396], [8.641, 2.808, 9.844], [0.974, 2.71, 11.043], [1.827, 10.0, 9.411], [7.532, 3.424, 6.909], [1.606, 6.346, 12.8], [3.947, 5.738, 9.147], [5.308, 9.598, 6.036], [4.627, 8.132, 5.685], [0.841, 7.464, 6.788], [4.285, 0.281, 5.619], [4.276, 6.674, 12.29], [7.163, 10.002, 12.102], [8.296, 1.344, 10.517], [7.784, 0.979, 12.041], [4.343, 5.45, 5.932], [10.369, 6.732, 9.457], [5.598, 6.147, 11.533], [7.865, 3.9, 10.764], [0.265, 5.73, 10.633], [1.732, 3.956, 11.817], [2.794, 5.664, 10.255], [8.932, 0.961, 13.182], [1.712, 0.873, 5.554], [1.672, 5.558, 11.426], [6.757, 2.187, 12.429], [3.71, 3.077, 22.568], [9.241, 10.275, 20.484], [5.559, 10.438, 19.695], [8.91, 8.324, 24.522], [3.779, 6.682, 20.397], [10.207, 3.072, 24.151], [2.296, 8.325, 23.05], [4.959, 3.073, 24.152], [6.43, 10.073, 22.76], [6.36, 4.788, 19.189], [5.39, 2.606, 19.811], [8.959, 6.572, 22.565], [1.111, 8.308, 18.159], [8.91, 1.326, 24.522], [10.207, 6.572, 24.15], [10.208, 10.072, 24.151], [7.544, 1.323, 23.047], [1.161, 5.11, 19.084], [2.462, 5.028, 20.837], [3.478, 3.183, 20.38], [8.0, 9.996, 18.864], [8.959, 10.072, 22.565], [3.661, 8.326, 24.526], [6.537, 8.351, 19.324], [0.163, 3.326, 15.323], [3.66, 4.83, 24.526], [2.294, 4.826, 23.051], [2.256, 6.847, 14.672], [4.106, 6.524, 15.861], [0.851, 4.823, 24.573], [3.66, 1.326, 24.525], [8.91, 4.824, 24.523], [1.182, 6.575, 22.762], [10.172, 4.246, 17.984], [8.961, 3.073, 22.564], [6.104, 8.322, 24.57], [3.457, 2.749, 15.847], [6.432, 3.072, 22.762], [2.531, 8.308, 20.988], [4.958, 10.072, 24.152], [9.339, 3.029, 20.354], [5.108, 8.273, 20.795], [6.103, 1.323, 24.573], [7.548, 6.509, 19.028], [1.181, 3.073, 22.763], [1.182, 10.075, 22.762], [7.545, 4.823, 23.047], [3.295, 1.987, 18.551], [2.294, 1.324, 23.051], [1.25, 1.201, 19.203], [2.453, 6.802, 18.753], [7.544, 8.324, 23.047], [3.76, 9.869, 20.47], [10.237, 4.831, 20.628], [5.29, 4.387, 17.511], [3.71, 10.074, 22.567], [4.958, 6.572, 24.151], [6.431, 6.572, 22.76], [3.71, 6.576, 22.566], [0.341, 9.788, 19.356], [10.459, 6.895, 19.136], [0.852, 8.323, 24.574], [7.717, 4.79, 20.924], [8.137, 8.363, 20.855], [8.977, 6.41, 20.457], [7.705, 3.201, 18.939], [2.756, 1.188, 20.875], [0.852, 1.322, 24.575], [2.823, 4.837, 14.617], [6.103, 4.822, 24.573], [5.077, 6.88, 18.767], [7.839, 1.331, 20.818], [6.629, 1.074, 17.305], [9.346, 7.714, 15.337], [4.395, 4.645, 15.886], [1.234, 1.917, 17.215], [1.777, 2.959, 14.126], [10.104, 8.886, 14.059], [6.137, 8.902, 17.434], [0.137, 0.139, 13.415], [1.341, 0.809, 14.555], [8.145, 3.729, 16.107], [8.062, 6.261, 15.172], [4.846, 4.886, 20.468], [5.976, 4.568, 14.902], [0.756, 9.953, 11.801], [9.634, 8.593, 17.008], [9.768, 1.76, 18.719], [6.651, 1.438, 19.136], [9.078, 0.943, 16.291], [9.715, 2.842, 16.806], [7.892, 10.103, 16.813], [2.852, 9.552, 18.643], [4.122, 8.096, 17.263], [10.457, 1.328, 20.979], [7.752, 9.096, 15.305], [1.414, 3.136, 19.772], [2.521, 4.341, 17.611]]}, "structure_after_r2SCAN": {"cell_angstrom": [10.5, 10.5, 30.0], "elements": "O Si O Si O O O O O O Si O Si O O O O Si O Si O O O Si O O Si O O O O Si Si Si O O Si O Si O O O O O O O Si Si Si O Si O Si Si O Si O O O O Si O Si Si O O O O O O Si O O Hf O O Hf Hf Hf Hf O Hf O O Hf O Hf Hf Hf Hf O Hf O O O Hf O O Hf Hf O O O O O O O O O O O Hf Hf O O O O O Hf O Hf Hf O Hf Hf O O O Hf O O O O O O O Hf O O O O O O O O Nb Nb O Lu O O Nb O O O O O O O O Nb O Nb Nb O Lu O O O O", "tags": "01110011101001001010010001100110000011100011000111010000011110111111101121121222211212222111122112211222212212121121222121121112222112111112121111111111111111111111111111", "positions_angstrom": [[3.092, 1.121, 7.791], [7.539, 4.741, 14.894], [5.338, 5.989, 9.936], [6.376, 8.85, 11.288], [2.183, 6.984, 6.0], [3.866, 6.94, 8.041], [1.954, 2.05, 9.946], [10.359, 8.247, 10.076], [3.032, 8.473, 13.659], [9.058, 6.115, 8.709], [3.587, 8.173, 12.183], [5.565, 9.463, 7.633], [1.804, 0.98, 8.757], [5.842, 4.706, 12.143], [3.583, 2.873, 5.977], [0.832, 9.074, 6.639], [10.192, 3.078, 10.106], [8.568, 6.41, 7.199], [4.789, 9.099, 11.556], [7.041, 9.083, 8.195], [3.903, 4.361, 8.274], [0.222, 6.618, 15.269], [1.005, 6.893, 8.312], [4.42, 4.039, 6.76], [9.868, 6.897, 6.31], [6.708, 7.314, 11.762], [2.599, 2.768, 17.228], [9.535, 0.22, 5.631], [8.294, 2.97, 8.26], [0.703, 1.914, 12.381], [1.967, 8.208, 16.367], [8.001, 0.454, 6.163], [0.483, 0.132, 6.365], [3.167, 1.306, 6.186], [6.786, 10.088, 5.425], [8.024, 4.979, 6.576], [1.2, 9.067, 10.539], [8.056, 4.253, 13.425], [7.126, 3.748, 12.195], [7.524, 7.674, 7.441], [7.779, 2.079, 5.985], [0.487, 0.898, 7.812], [6.916, 8.954, 9.772], [2.435, 8.158, 11.032], [7.997, 10.326, 7.692], [5.934, 3.531, 6.967], [3.774, 6.914, 6.396], [8.626, 2.81, 9.842], [0.957, 2.717, 11.026], [1.827, 10.004, 9.409], [7.532, 3.424, 6.909], [1.58, 6.36, 12.769], [3.947, 5.738, 9.147], [5.308, 9.598, 6.036], [4.627, 8.132, 5.685], [0.841, 7.464, 6.788], [4.285, 0.281, 5.619], [4.25, 6.68, 12.289], [7.129, 10.012, 12.093], [8.285, 1.348, 10.514], [7.76, 0.984, 12.032], [4.343, 5.45, 5.932], [10.361, 6.739, 9.448], [5.572, 6.158, 11.532], [7.834, 3.897, 10.747], [0.254, 5.736, 10.619], [1.717, 3.959, 11.804], [2.789, 5.654, 10.248], [8.912, 0.97, 13.166], [1.712, 0.873, 5.554], [1.658, 5.558, 11.406], [6.718, 2.186, 12.413], [3.625, 3.136, 22.51], [9.148, 10.333, 20.425], [5.476, 10.505, 19.649], [8.826, 8.382, 24.464], [3.685, 6.747, 20.333], [10.123, 3.131, 24.092], [2.211, 8.384, 22.992], [4.875, 3.132, 24.094], [6.346, 10.132, 22.702], [6.293, 4.844, 19.141], [5.312, 2.68, 19.744], [8.875, 6.631, 22.507], [1.031, 8.365, 18.128], [8.825, 1.384, 24.464], [10.122, 6.631, 24.092], [10.124, 10.131, 24.093], [7.46, 1.382, 22.989], [1.081, 5.159, 19.014], [2.377, 5.096, 20.781], [3.408, 3.245, 20.317], [7.918, 10.08, 18.796], [8.875, 10.13, 22.507], [3.577, 8.385, 24.468], [6.439, 8.432, 19.278], [0.087, 3.317, 15.219], [3.576, 4.888, 24.468], [2.21, 4.885, 22.993], [2.17, 6.878, 14.641], [4.016, 6.579, 15.822], [0.767, 4.882, 24.515], [3.576, 1.385, 24.467], [8.826, 4.883, 24.465], [1.098, 6.634, 22.704], [10.149, 4.328, 17.846], [8.876, 3.132, 22.506], [6.019, 8.381, 24.512], [3.415, 2.782, 15.816], [6.348, 3.131, 22.704], [2.439, 8.371, 20.926], [4.874, 10.131, 24.094], [9.23, 3.078, 20.313], [5.024, 8.342, 20.757], [6.018, 1.381, 24.515], [7.452, 6.574, 18.982], [1.097, 3.132, 22.705], [1.097, 10.134, 22.704], [7.461, 4.882, 22.989], [3.223, 1.999, 18.511], [2.21, 1.383, 22.993], [1.155, 1.274, 19.156], [2.361, 6.847, 18.692], [7.46, 8.382, 22.989], [3.678, 9.938, 20.416], [10.135, 4.872, 20.53], [5.236, 4.469, 17.459], [3.625, 10.133, 22.509], [4.874, 6.631, 24.093], [6.346, 6.631, 22.702], [3.626, 6.635, 22.508], [0.248, 9.862, 19.292], [10.372, 6.961, 19.106], [0.768, 8.382, 24.516], [7.63, 4.852, 20.872], [8.037, 8.431, 20.792], [8.888, 6.471, 20.395], [7.63, 3.26, 18.882], [2.667, 1.245, 20.828], [0.768, 1.381, 24.516], [2.72, 4.87, 14.625], [6.018, 4.881, 24.514], [4.977, 7.001, 18.709], [7.747, 1.383, 20.759], [6.542, 1.139, 17.24], [9.26, 7.735, 15.291], [4.317, 4.703, 15.853], [1.167, 1.978, 17.166], [1.755, 2.953, 14.086], [10.068, 8.912, 14.037], [6.072, 8.986, 17.363], [0.118, 0.142, 13.4], [1.334, 0.807, 14.538], [8.054, 3.753, 16.063], [7.965, 6.285, 15.154], [4.763, 4.958, 20.392], [5.889, 4.61, 14.843], [0.735, 9.943, 11.789], [9.526, 8.602, 16.964], [9.696, 1.859, 18.656], [6.571, 1.497, 19.057], [9.008, 0.971, 16.26], [9.65, 2.89, 16.728], [7.808, 10.137, 16.739], [2.79, 9.587, 18.594], [4.034, 8.196, 17.188], [10.362, 1.391, 20.916], [7.703, 9.146, 15.221], [1.355, 3.202, 19.714], [2.508, 4.366, 17.593]]}, "run_times": ["melt and quench of 2 cells with the learned potential PET-MAD, 64 runs (170 atoms): 2,197 to 5,024 s each on 4 vCPUs (AMD EPYC, Intel Xeon).", "r²SCAN relaxation, 128 runs (170 atoms): 110 to 1,292 s each on 16 vCPUs (AMD EPYC, Intel Xeon).", "HSE06 single point, 4 runs (170 atoms): 473 to 808 s each on 16 vCPUs (AMD EPYC, Intel Xeon)."]}